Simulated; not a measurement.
{"formula": "C8H4Br6", "space_group": "C2/c", "property": "orbital make-up of the electronic states", "method": {"name": "r²SCAN+rVV10, with Löwdin's projections of the states", "program": "our DFT code", "known_error": "In our tests on 61 crystals, our DFT code and VASP agreed within 0.05 eV on a centre and 1 point on a share nine times in ten, but another choice of orbitals often changes a share by 10 to 60% of itself, and typically moves a centre by 0.1 eV, or by 0.3 for an early metal's d and 0.7 for a metal's p."}, "notes": ["Our DFT code projects the states on free atoms' orbitals, made orthogonal by Löwdin's method, and our own script averages over energy, so counts and shares are approximate.", "A shell's centre is the mean energy of the middle 80% of its filled states, over all its element's atoms, and its marks are the means around their 10% and 90% points. Its count includes its share of the bonds, so a formally empty shell has one too.", "Energies are from the valence-band top, and states are counted down to −12 eV, or −17 for C 2p and Br 4p. A shell may have gaps between its marks, so its centre is a mean and needn't be a level. Weight in a distant band can pull a mark far out, and the centre too.", "The shares of the highest filled and the lowest empty state are means over any states that are degenerate with them. Those within 0.3 eV can differ, since a flatter band nearby can outweigh that state.", "The rest of the states lies in shells that aren't named, such as most elements' outer s, or in no orbital, as between the atoms.", "These states are calculated without spin–orbit coupling, which would split Br 4p.", "The remaining notes are on the crystal's structure and ground state.", "In a crystal of molecules, the gap in r²SCAN+rVV10 was typically 35 to 45% narrower than by G₀W₀ in our tests."], "structure": {"cell": {"a": 10.139, "b": 6.469, "c": 19.124, "beta": 102.54}, "sites": [["C", "8f", 0.0492, 0.1183, 0.0618], ["C", "8f", 0.0506, 0.1966, 0.494], ["C", "8f", 0.0994, 0.0798, 0.5548], ["C", "8f", 0.1081, 0.2482, 0.1262], ["H", "8f", 0.0913, 0.35, 0.4904], ["H", "8f", 0.1769, 0.145, 0.597], ["Br", "8f", 0.0149, 0.4617, 0.3548], ["Br", "8f", 0.1641, 0.0838, 0.213], ["Br", "8f", 0.229, 0.1091, 0.8934]], "relaxed_in": "r²SCAN+rVV10", "starting_structure": "a measured one from the Crystallography Open Database"}, "values": {"filled_shells": {"C 2p": {"electrons_per_atom": 3.0, "centre_eV": null, "lower_mark_eV": null, "upper_mark_eV": -0.9}, "H 1s": {"electrons_per_atom": 0.7, "centre_eV": -5.4, "lower_mark_eV": -9.6, "upper_mark_eV": -2.8}, "Br 4p": {"electrons_per_atom": 5.0, "centre_eV": -1.77, "lower_mark_eV": -5.3, "upper_mark_eV": -0.3}}, "shares_within_0.3_eV_of_the_valence_band_top_percent": {"Br 4p": 74, "C 2p": 25, "the rest": 1}, "shares_within_0.3_eV_of_the_conduction_band_bottom_percent": {"C 2p": 44, "Br 4p": 37, "the rest": 18}, "shares_of_the_highest_filled_state_percent": {"C 2p": 59, "Br 4p": 41, "the rest": 1}, "shares_of_the_lowest_empty_state_percent": {"C 2p": 39, "Br 4p": 39, "the rest": 22}}, "ground_state": {"method": "r²SCAN+rVV10", "program": "our DFT code", "energy_above_hull_meV_per_atom": 214, "magnetic_order": "none"}, "notes_on_the_results": {"notes": ["Part of C 2p lies far down, among the s bands, which pull its lower mark down to −12.5 eV, and can pull its centre too, which comes out at −5.34 eV, so neither is given as a value."]}, "run_times": {"this_property": ["Our DFT code, r²SCAN+rVV10 single point with density of states (36 atoms, 5×5×5 k-mesh, 11×11×11 k-mesh for the density of states): 3.7 min on 16 vCPUs (AMD EPYC)."]}}